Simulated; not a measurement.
{"formula": "Ti2ON2", "space_group": "P1", "property": "Bader charges", "method": {"name": "r²SCAN, with Bader's analysis of the density", "program": "our DFT code", "known_error": "In our tests on over 100 crystals, our DFT code's and VASP's mean charges of an element differed by 0.01 e in the median, and by about 0.3 e at most, in perchlorates, where our DFT code's match a calculation with all the electrons."}, "notes": ["Sites are numbered by element in the order of the structure's list, and are given only where an element's atoms differ by 0.05 e or more.", "A Bader charge is not an oxidation state: in a salt it's usually smaller, and in an alloy it also counts how the atoms share the space.", "Our own script averages the atoms' charges, and gives any maximum of the density on a bond between two like atoms of a non-metal or metalloid to those atoms.", "The remaining notes are on the crystal's structure and ground state.", "The gap in r²SCAN is typically 20 to 30% too narrow, by our tests."], "structure": {"cell": {"a": 8.143, "b": 8.175, "c": 8.167, "alpha": 109.55, "beta": 109.39, "gamma": 109.35}, "sites": [["Ti", "1a", 0, 0, 0], ["Ti", "1a", 0.0022, 0.4994, 0.4914], ["Ti", "1a", 0.0525, 0.825, 0.2823], ["Ti", "1a", 0.2166, 0.5393, 0.2371], ["Ti", "1a", 0.2604, 0.2831, 0.5305], ["Ti", "1a", 0.2639, 0.7878, 0.0322], ["Ti", "1a", 0.2902, 0.0339, 0.832], ["Ti", "1a", 0.4685, 0.7437, 0.7937], ["Ti", "1a", 0.4992, 0.5727, 0.0756], ["Ti", "1a", 0.5132, 0.0814, 0.5757], ["Ti", "1a", 0.5366, 0.3199, 0.2713], ["Ti", "1a", 0.7007, 0.5279, 0.7406], ["Ti", "1a", 0.7392, 0.7871, 0.5351], ["Ti", "1a", 0.7617, 0.2976, 0.0479], ["Ti", "1a", 0.7959, 0.0402, 0.3249], ["Ti", "1a", 0.9592, 0.2545, 0.7948], ["O", "1a", 0.0288, 0.2976, 0.5841], ["O", "1a", 0.0298, 0.0158, 0.7545], ["O", "1a", 0.2434, 0.0549, 0.5768], ["O", "1a", 0.2552, 0.5114, 0.4909], ["O", "1a", 0.5214, 0.0107, 0.7933], ["O", "1a", 0.7945, 0.7778, 0.303], ["O", "1a", 0.8029, 0.561, 0.5428], ["O", "1a", 0.9755, 0.735, 0.9973], ["N", "1a", 0.0181, 0.0579, 0.2618], ["N", "1a", 0.2046, 0.7457, 0.7585], ["N", "1a", 0.2149, 0.5114, 0.9841], ["N", "1a", 0.2892, 0.0603, 0.082], ["N", "1a", 0.2987, 0.8267, 0.3093], ["N", "1a", 0.4771, 0.2761, 0.4864], ["N", "1a", 0.481, 0.5566, 0.3146], ["N", "1a", 0.4863, 0.5104, 0.805], ["N", "1a", 0.5148, 0.3232, 0.0215], ["N", "1a", 0.5309, 0.8368, 0.0745], ["N", "1a", 0.7068, 0.0121, 0.5272], ["N", "1a", 0.7148, 0.7983, 0.7696], ["N", "1a", 0.7462, 0.2386, 0.2622], ["N", "1a", 0.766, 0.3393, 0.8104], ["N", "1a", 0.9774, 0.5637, 0.2741], ["N", "1a", 0.987, 0.2443, 0.0403]], "relaxed_in": "r²SCAN", "starting_structure": "a calculated one from the Materials Project"}, "values": {"mean_charges_e": {"Ti": 2.16, "O": -1.29, "N": -1.52}, "charges_of_unlike_sites_e": {"Ti1": 2.16, "Ti2": 2.2, "Ti3": 2.19, "Ti4": 2.12, "Ti5": 2.2, "Ti6": 2.14, "Ti7": 2.19, "Ti8": 2.15, "Ti9": 2.13, "Ti10": 2.16, "Ti11": 2.13, "Ti12": 2.15, "Ti13": 2.19, "Ti14": 2.14, "Ti15": 2.18, "Ti16": 2.14}, "mean_basin_volumes_Å3": {"Ti": 7.4, "O": 11.9, "N": 12.8}}, "ground_state": {"method": "r²SCAN", "program": "our DFT code", "energy_above_hull_meV_per_atom": 62, "magnetic_order": "none"}, "run_times": {"this_property": ["Our DFT code, r²SCAN single point with Bader charges (40 atoms, 96 k-points): 53 s on 16 vCPUs (AMD EPYC)."]}}